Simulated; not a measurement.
{"formula": "Cu2BeSnSe4", "space_group": "I-4", "property": "surface energy and band edges", "of": {"face": "(1 0 3)", "terminations": ["half a plane of Sn, with Se at 0.42 Å beneath it as cut", "half a plane of Sn, with Se at 0.49 Å beneath it as cut"]}, "method": {"name": "r²SCAN on a slab, with HSE06 for the band edges that are marked so", "program": "dft", "known_error": "In our tests on ten faces, ionisation energies were on average 0.4 eV off in HSE06 and 0.8 in r²SCAN, and up to 1.1 and 1.7 too low (MgO), and seven faces' affinities 0.3 and 0.4 eV off on average, and up to 0.9 and 1.2; the surface energy is untested."}, "notes": ["The band edges given are the crystal's own.", "The surface stress is rough: in our test on one face of a metal, it went from 0.8 to 1.9 N/m with the mesh and the thickness.", "The cut leaves half of one plane on each side, and a face that ends in a whole plane can have very different values.", "The cut breaks 5.3 Cu–Se (2.41 to 2.42 Å), 3.6 Sn–Se (2.57 Å) and 1.8 Be–Se (2.25 Å) bonds per nm², for the two new faces together.", "The slab's two sides differ, so its energy and stress are their means, and any pair of numbers is in the order of the terminations.", "The slab is bare and stoichiometric. A learned potential (PET-OMat) chose its cut and starting positions, from which r²SCAN relaxed it, with its middle held. A reconstruction may have been missed.", "The values leave out spin–orbit coupling.", "The remaining notes are on the crystal's structure and ground state.", "r²SCAN puts Cu's and Ag's filled d levels too high, so such a compound's gap is typically 0.6 to 1.1 eV too narrow, and can close."], "caution": "Some of these results are doubtful; see the notes after them.", "values": {"mean_surface_energy_J_per_m2": 0.54, "ionisation_energy_eV": [5.17, 5.22], "electron_affinity_eV": [4.68, 4.74], "ionisation_energy_hse06_eV": [5.48, 5.68], "electron_affinity_hse06_eV": [4.28, 4.48], "work_function_eV": [5.17, 5.22], "mean_tensile_surface_stress_averaged_over_directions_N_per_m": 0.8, "outer_atoms_move_out_from_slab_middle_A": [{"Sn": -0.63}, {"Sn": -0.81}]}, "structure": {"cell": {"a": 5.593, "c": 11.016}, "sites": [["Cu", "2a", 0, 0, 0], ["Cu", "2c", 0, 0.5, 0.25], ["Be", "2b", 0, 0, 0.5], ["Sn", "2d", 0, 0.5, 0.75], ["Se", "8g", 0.224, 0.2507, 0.3871]], "relaxed_in": "r²SCAN", "starting_structure": "a calculated one, made by putting other elements into a structure from the Materials Project or the Crystallography Open Database and relaxing it with the learned potential PET-OMat", "slab": {"atoms": 96, "thickness_A": 18.4, "surface_cell": {"a": 10.42, "b": 11.19, "gamma": 74.4}}}, "ground_state": {"method": "r²SCAN", "program": "dft", "energy_above_hull_meV_per_atom": 18, "magnetic_order": "none"}, "notes_on_the_results": {"notes": ["Relaxing moves Sn atoms by up to 1.3 Å, so the values are of a face that has rearranged, and may no longer end as it was cut.", "The slab has no gap, because its faces have states of their own or charge passes between them. Moments or a larger reconstruction could open a gap and lower the energy.", "HSE06 was run on a mesh that is coarse for a slab with no gap, so its band edges are less sure.", "Another cut of this face gives 0.55 J/m², as the mean of its two sides."]}, "run_times": {"this_property": ["The learned potential PET-OMat, first guess at the structure, which DFT may not use (8 atoms): 11 s on 4 vCPUs (AMD EPYC).", "The learned potential PET-OMat, screening and relaxations of candidate slabs, 5 runs (at most 128 atoms): from 60 s (1 face) to 7.1 min (14 faces) on 16 vCPUs (AMD EPYC), summing to 12 min.", "r²SCAN single point, 47 runs: from 21 s (32 atoms, 8 k-points, cell with vacuum) to 21 min (144 atoms, 20 k-points, cell with vacuum) on 16 vCPUs (AMD EPYC), summing to 2.8 h.", "r²SCAN single point, 6 runs: from 27 s (8 atoms, 225 k-points) to 49 s (24 atoms, 9 k-points, cell with vacuum) on 4 vCPUs (AMD EPYC), summing to 3.8 min.", "r²SCAN relaxation in a fixed cell, 18 runs (cell with vacuum): from 45 s (24 atoms, 16 k-points, 5 steps) to 20 min (144 atoms, 14 k-points, 8 steps) on 16 vCPUs (AMD EPYC), summing to 80 min.", "HSE06 single point with band energies (8 atoms, 5×5×5 k-mesh, bands at 1 k-point): 47 s on 16 vCPUs (AMD EPYC).", "r²SCAN single point with band energies, 2 runs (8 atoms, bands at 1 k-point): 12 s (5×5×5 k-mesh) and 13 s (128 k-points) on 4 vCPUs (AMD EPYC).", "r²SCAN single point with band energies (48 atoms, 60 k-points, bands at 22 k-points, cell with vacuum): 4.4 min on 16 vCPUs (AMD EPYC).", "HSE06 single point, 2 runs (cell with vacuum): 14 min (24 atoms, 9 k-points) and 29 min (32 atoms, 8 k-points) on 16 vCPUs (AMD EPYC).", "HSE06 single point, 3 runs (cell with vacuum): from 43 min (48 atoms, 6 k-points) to 1.9 h (64 atoms, 4 k-points) on 32 vCPUs (AMD EPYC), summing to 3.8 h.", "Together these used 204 vCPU-hours.", "These runs were for 9 cuts of its faces together."]}}